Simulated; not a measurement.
{"formula": "CePtSb", "space_group": "F-43m", "property": "band gap", "method": {"name": "HSE06, without phonons or spin–orbit coupling", "program": "dft", "known_error": "We have no test on such magnets, and in our tests on 44 magnetic insulators of 3d metals HSE06 missed the measured gap by 0.7 eV on average."}, "notes": ["The least direct gap is taken within one spin.", "Spin–orbit coupling, which is left out, splits a partly filled f shell, and may change this gap markedly.", "The remaining notes are on the crystal's structure and ground state.", "r²SCAN leaves the 4f electron of trivalent Ce at the Fermi level, which can make an insulator a metal. A partly filled 4f shell has several states in r²SCAN, and a calculation can end in one that is up to 0.1 eV per atom above the lowest.", "r²SCAN+rVV10 can choose the wrong magnetic order, or give one to a crystal that really has none."], "caution": "The crystal's structure or ground state is in some doubt; see the notes after the results.", "structure": {"cell": {"a": 6.729}, "sites": [["Ce", "4a", 0, 0, 0], ["Pt", "4c", 0.25, 0.25, 0.25], ["Sb", "4b", 0.5, 0.5, 0.5]], "relaxed_in": "r²SCAN+rVV10", "starting_structure": "a calculated one, made by putting other elements into a structure from the Materials Project or the Crystallography Open Database and relaxing it with the learned potential PET-OMat"}, "values": {"band_gap_eV": 0.9, "gap_type": "between opposite spins", "valence_top_at": "Γ", "conduction_bottom_at": "X", "least_direct_gap_eV": 1.03, "least_direct_gap_at": "Γ", "band_gap_with_spin_orbit_eV": null}, "ground_state": {"method": "r²SCAN+rVV10", "program": "dft", "energy_above_hull_meV_per_atom": 14, "band_gap_eV": 0.2, "band_gap_with_spin_orbit_eV": 0.14, "magnetic_order": "ferromagnetic", "kind_of_order_is_decided_in_this_method": false}, "notes_on_the_results": {"notes": ["The valence top is in the minority spin, and the conduction bottom in the other.", "HSE06 with spin–orbit coupling isn't set up here for magnets. The change that the coupling makes in r²SCAN+rVV10 would leave a gap of 0.84 eV, but what it does to this partly filled shell there needn't hold in HSE06.", "The remaining notes are on the crystal's structure and ground state.", "The crystal lies 14 meV per atom above another structure of this formula, one built by analogy with a form of NdPtSb, in space group P6_3mc.", "The magnetic order is undecided, since the lowest states are too close to rank with confidence.", "The gap depends on the order: in r²SCAN+rVV10 and on the same k-points, another state, with opposed spins and no net moment, has a gap that is 0.09 eV wider."]}, "run_times": {"this_property": ["HSE06 single point with band energies, 2 runs (3 atoms, 5×5×5 k-mesh, bands at 5 k-points, spin-polarised): 40 to 49 s each on 16 vCPUs (AMD EPYC).", "PBEsol+U single point, 2 runs (3 atoms, 3×3×3 k-mesh, spin-polarised): 3 to 4 s each on 4 vCPUs (Intel Xeon).", "PBEsol+U search for the lowest filling of the orbitals (3 atoms, 3×3×3 k-mesh, spin-polarised, light settings): 5 s on 4 vCPUs (Intel Xeon).", "Together these used 25 vCPU-minutes."]}}